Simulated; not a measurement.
{"formula": "Ba2AgZn6Ga", "space_group": "C2/m", "property": "orbital make-up of the electronic states", "method": {"name": "r²SCAN, with Löwdin's projections of the states", "program": "our DFT code", "known_error": "In our tests on 61 crystals, our DFT code and VASP agreed within 0.05 eV on a centre and 1 point on a share nine times in ten, but another choice of orbitals often changes a share by 10 to 60% of itself, and typically moves a centre by 0.1 eV, or by 0.3 for an early metal's d and 0.7 for a metal's p."}, "notes": ["Our DFT code projects the states on free atoms' orbitals, made orthogonal by Löwdin's method, and our own script averages over energy, so counts and shares are approximate.", "A shell's centre is the mean energy of the middle 80% of its filled states, over all its element's atoms, and its marks are the means around their 10% and 90% points. Its count includes its share of the bonds, so a formally empty shell has one too.", "In our tests against measurement (in arXiv:1505.05245 and arXiv:2007.11150), r²SCAN put the d states of Zn and Cd 1.6 to 3.2 eV too high.", "Energies are from the Fermi level, and states are counted down to −12 eV, or −17 for Ba 5p, Zn 3d, Ga 4s and Ga 4p. A shell may have gaps between its marks, so its centre is a mean and needn't be a level. Weight in a distant band can pull a mark far out, and the centre too.", "Densities of states are of both spins, and are converged to about 5%, except beside narrow peaks and in dips. Those at the Fermi level are averaged over about 0.1 eV, so beside a steep edge they take in its tail.", "The empty d shell of Ba is projected on for the shares, and not for the counts.", "The d shell of Ba is wide enough to take in part of the neighbours' states, so its weight at the Fermi level can be too high.", "These states are calculated without spin–orbit coupling, which would split Ba 5p."], "caution": "Some of these results are doubtful; see the notes after them.", "structure": {"cell": {"a": 13.337, "b": 5.155, "c": 9.043, "beta": 132.2}, "sites": [["Ba", "4i", 0.25, 0, 0.812], ["Ag", "2a", 0, 0, 0], ["Zn", "4i", 0.2497, 0, 0.4305], ["Zn", "8j", 0.033, 0.2491, 0.288], ["Ga", "2d", 0, 0.5, 0.5]], "relaxed_in": "r²SCAN", "starting_structure": "a calculated one from the Alexandria database"}, "values": {"filled_shells": {"Ba 5p": {"electrons_per_atom": 6.0, "centre_eV": -13.85, "lower_mark_eV": -14.0, "upper_mark_eV": -13.7}, "Ag 4d": {"electrons_per_atom": 9.9, "centre_eV": -4.95, "lower_mark_eV": -5.7, "upper_mark_eV": -4.5}, "Zn 3d": {"electrons_per_atom": 10.0, "centre_eV": -7.51, "lower_mark_eV": -8.1, "upper_mark_eV": -7.1}, "Ga 4s": {"electrons_per_atom": 1.7, "centre_eV": -6.02, "lower_mark_eV": -8.7, "upper_mark_eV": -2.0}, "Ga 4p": {"electrons_per_atom": 3.4, "centre_eV": -2.26, "lower_mark_eV": -6.7, "upper_mark_eV": -0.4}}, "states_at_the_fermi_level_per_eV_per_atom": 0.45, "mean_states_per_eV_per_atom_in_ranges_from_the_fermi_level": {"−1.5 to 0 eV": 0.43, "−0.3 to 0 eV": 0.48, "0 to 0.3 eV": 0.43, "0 to 1.5 eV": 0.4}, "shares_at_the_fermi_level_percent": {"Ba 5d": 38, "Ga 4p": 11, "Ag 4d": 1, "Zn 3d": 1, "Ga 4s": 1, "the rest": 49}, "states_at_the_fermi_level_per_eV_per_atom_of_its_element": {"Ba 5d": 0.85, "Ag 4d": 0.052, "Zn 3d": 0.007, "Ga 4s": 0.028, "Ga 4p": 0.5}}, "ground_state": {"method": "r²SCAN", "program": "our DFT code", "energy_above_hull_meV_per_atom": 88, "magnetic_order": "none"}, "notes_on_the_results": {"notes": ["Within 1.5 eV of the Fermi level the density of states, per eV and atom and averaged over about 0.1 eV, is highest (0.52) at −0.65 eV. Within 1.5 eV of the Fermi level it is lowest (0.27) at −1.00 eV.", "The rest of the states lies in shells that aren't named, such as most elements' outer s, or in no orbital, as between the atoms. At the Fermi level it is so large that the named shells are a poor description. Most metals' empty p shells aren't projected on, so their neighbours' counts and shares take in part of that weight.", "The remaining notes are on the crystal's structure and ground state.", "The crystal's relaxation moved far from the starting structure."]}, "run_times": {"this_property": ["Our DFT code, r²SCAN single point with density of states, 2 runs (10 atoms, 8×8×8 k-mesh, 15×15×15 k-mesh for the density of states): 79 s to 1.7 min each on 16 vCPUs (AMD EPYC).", "Of these, the runs added for the analysis of the shells (methods run: r²SCAN) used 27 vCPU-minutes.", "Of these, the runs added for the analysis of the Fermi level (methods run: r²SCAN) used 21 vCPU-minutes.", "A calculation may also rest on runs that weren't added for it."]}}